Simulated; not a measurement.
{"formula": "LaCu3Ni4O12", "space_group": "Im-3", "property": "magnetic ground state among collinear orders", "method": {"name": "r²SCAN+U (U = 2.4 eV on Ni)", "program": "dft", "known_error": "On oxides and halides with a U in our tests, it told rightly whether a magnet has a net moment or is an antiferromagnet in 158 of 184, missed measured ordered moments by 0.3 μB on average, and gave an order to 10 of 11 that really have none. Its competing phases and elements may have used any of our builds. Put on one zero, their energies agreed within 0.13 meV per atom in nine of ten, but about one magnetic run in fifty ended in another state."}, "notes": ["The moments are spins alone, and a site's is that within a sphere whose radius is about 0.4 of its atom's shortest bond.", "The polarisation is averaged over about 0.1 eV."], "caution": "Some of these results are doubtful; see the notes after them.", "structure": {"cell": {"a": 7.254}, "sites": [["La", "2a", 0, 0, 0], ["Cu", "6b", 0, 0.5, 0.5], ["Ni", "8c", 0.25, 0.25, 0.25], ["O", "24g", 0, 0.1734, 0.313]], "relaxed_in": "r²SCAN+U (U = 2.4 eV on Ni)", "starting_structure": "a calculated one from the Alexandria database"}, "values": {"magnetic_order": "ferromagnetic", "kind_of_order_is_decided_in_this_method": true, "net_moment_μB_per_formula_unit": 4.0, "magnetisation_T": 0.24, "site_moments_μB": {"Ni": 1.18, "O": -0.08}, "spin_polarisation_at_fermi_level_percent": 100, "whole_band_gap_of_the_insulating_spin_eV": 1.33, "list_of_orders": [{"order": "parallel spins", "energy_meV_per_magnetic_atom": 0}, {"order": "spins opposed in 1/6 of the Ni–Ni pairs at 3.63 Å and 1/3 at 5.13 Å", "energy_meV_per_magnetic_atom": 37}, {"order": "spins opposed in 1/3 of the Ni–Ni pairs at 3.63 Å and half at 5.13 Å", "energy_meV_per_magnetic_atom": 73}, {"order": "spins opposed in 1/3 of the Ni–Ni pairs at 3.63 Å and 2/3 at 5.13 Å", "energy_meV_per_magnetic_atom": 102}, {"order": "spins opposed in all of the Ni–Ni pairs at 3.63 Å and none at 5.13 Å", "energy_meV_per_magnetic_atom": 329}]}, "ground_state": {"method": "r²SCAN+U", "program": "dft", "energy_above_hull_meV_per_atom": 0}, "notes_on_the_results": {"notes": ["By their coarse meshes of k-points, the list's energies can be several meV off.", "This is the lowest state found from 12 collinear starts. The list's distances and energies, per Ni, are from rougher runs with fewer k-points, on the structure relaxed from parallel spins. With the two compared states relaxed and with the full k-points, the best other state of short period (spins opposed in 1/3 of the pairs at 3.63 Å and 2/3 at 5.13 Å) lies 101 meV per Ni higher. An order that turns over less often, as with two layers up and two down, or unevenly, as with one spin in four, lies closer to parallel spins, at +36 meV per Ni with the full k-points, but isn't counted as the best other state. At least one more order whose period is longer than the shortest in its direction lies closer too, and isn't counted either. The list leaves out further states, from +172 up.", "The Ni ions lie on a symmetry axis and, by a rough count from the net moment, may have their d level partly filled, and no run started from a Jahn–Teller distortion that alternates from ion to ion. So r²SCAN+U could have missed a gap that needs such a distortion, or an order of the orbitals or charges.", "The electrons with a U may settle in several states, and this is the lowest that a search found in this cell.", "It is a half-metal, with its gap in the minority spin.", "The crystal comes out as a metal with its U, which suits insulators: a U favours moments, and an order of charges or orbitals that would open a gap can be missed."]}}